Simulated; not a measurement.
{"formula": "Mn2AlB2", "space_group": "Cmmm", "property": "surface energy and work function", "of": {"face": "(0 1 0)", "terminations": ["Mn, with B at 0.70 Å beneath it as cut", "Al, with Mn at 1.60 Å beneath it as cut"]}, "method": {"name": "r²SCAN on a slab", "program": "dft", "known_error": "In our r²SCAN tests on four faces of Fe and Ni, work functions were 0.25 to 1.0 eV too low, and Fe's mean surface energy matched measurement; other magnets' are untested."}, "notes": ["The slab was started in the crystal's magnetic order, and no other was tried at the face.", "The surface stress is rough: in our test on one face of a metal, it went from 0.8 to 1.9 N/m with the mesh and the thickness.", "The moments are sizes, for each element's outermost atoms, however deep those lie. Each is within a sphere whose radius is about 0.4 of its atom's shortest bond, so a change in that bond at the face changes the value by that alone.", "The cut breaks 46.2 Mn–Al (2.62 Å) and 11.5 Al–B (2.30 Å) bonds per nm², for the two new faces together.", "The slab's two sides differ, so its energy and stress are their means, and any pair of numbers is in the order of the terminations.", "The slab is bare and stoichiometric. A learned potential (PET-OMat) chose its cut and starting positions, from which r²SCAN relaxed it, with its middle held. A reconstruction may have been missed, and no other thickness was tried.", "The remaining notes are on the crystal's structure and ground state.", "r²SCAN can give a metal moments that are too large, or that the real one lacks, and can choose the wrong order."], "values": {"mean_surface_energy_J_per_m2": 1.92, "work_function_eV": [3.65, 3.91], "mean_tensile_surface_stress_averaged_over_directions_N_per_m": 1.2, "outer_atoms_move_out_from_slab_middle_A": [{"Mn": 0.04}, {"Al": -0.01}], "moment_within_spheres_of_topmost_atoms_μB": [{"Mn": 3.18}, {"Mn": 2.46}], "their_moment_within_spheres_in_the_crystal_μB": [{"Mn": 2.39}, {"Mn": 2.39}]}, "structure": {"cell": {"a": 2.965, "b": 11.079, "c": 2.921}, "sites": [["Mn", "4i", 0, 0.1442, 0], ["Al", "2c", 0.5, 0, 0.5], ["B", "4j", 0, 0.2924, 0.5]], "relaxed_in": "r²SCAN", "starting_structure": "a measured one from the Crystallography Open Database", "slab": {"atoms": 20, "thickness_A": 11.1, "surface_cell": {"a": 2.96, "b": 5.84, "gamma": 90.0}}}, "ground_state": {"method": "r²SCAN", "program": "dft", "energy_above_hull_meV_per_atom": 0, "magnetic_order": "antiferromagnetic"}, "notes_on_the_results": {"notes": ["Another cut of this face gives 1.98 J/m²."]}, "run_times": {"this_property": ["The learned potential PET-OMat, first guess at the structure, which DFT may not use (10 atoms): 8 s on 4 vCPUs (AMD EPYC).", "The learned potential PET-OMat, screening and relaxations of candidate slabs, 4 runs: from 38 s (at most 179 atoms, 1 face) to 73 s (at most 96 atoms, 12 faces) on 16 vCPUs (Intel Xeon), summing to 3.5 min.", "r²SCAN relaxation in a fixed cell, 7 runs (spin-polarised, cell with vacuum): from 2.8 min (40 atoms, 49 k-points, 5 steps) to 17 min (80 atoms, 28 k-points, 5 steps) on 16 vCPUs, summing to 54 min.", "r²SCAN single point, 13 runs (spin-polarised): from 57 s (10 atoms, 2,300 k-points) to 16 min (80 atoms, 50 k-points, cell with vacuum) on 16 vCPUs, summing to 48 min.", "Together these used 28 vCPU-hours.", "These runs were for 7 cuts of its faces together."]}}